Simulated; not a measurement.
{"formula": "Ho11In6Si4", "space_group": "I4/mmm", "property": "electric field gradients and quadrupole couplings", "method": {"name": "r²SCAN", "program": "our DFT code", "known_error": "In our tests on 74 crystals, 83 quadrupole couplings of various elements lay typically 10% from the measured ones, and within 25% four times in five, though small ones can be far off."}, "notes": ["The gradients are for atoms at rest. Vzz is the tensor's principal value of largest size. A coupling is the size of eQVzz/h, for the isotope's tabulated quadrupole moment Q (Stone, IAEA, INDC(NDS)-0833, 2021). A site's number counts its element's sites in the structure's order.", "Spin–orbit coupling is left out, which can move the gradients at and beside In. In our tests it moved some heavy elements' by next to nothing, and Bi's in Bi₂Se₃ by over half.", "In our tests on five metals of lanthanides with 4f in the core, each relaxed in both codes, our DFT code's and VASP's gradients at atoms other than the lanthanide and Pt differed by up to a quarter, and small ones and their asymmetries by more.", "Any hyperfine field from the 4f moments of Ho is left out.", "The remaining notes are on the crystal's structure and ground state.", "Ho is calculated as trivalent, with its 4f electrons held in the core, so their moment and levels are left out. Its PAW file is pslibrary's, regenerated with an added f projector that was set by agreement with VASP."], "caution": "Some of these results are doubtful; see the notes after them.", "structure": {"cell": {"a": 11.379, "c": 16.085}, "sites": [["Ho", "4e", 0, 0, 0.331], ["Ho", "8h", 0.1673, 0.1673, 0], ["Ho", "16n", 0, 0.2504, 0.1864], ["Ho", "16n", 0, 0.347, 0.3993], ["In", "8h", 0.3714, 0.3714, 0], ["In", "16m", 0.2062, 0.2062, 0.3295], ["Si", "4d", 0, 0.5, 0.25], ["Si", "4e", 0, 0, 0.1218], ["Si", "8i", 0.3466, 0, 0]], "relaxed_in": "r²SCAN", "starting_structure": "a calculated one from the Materials Project"}, "values": {"sites": {"Ho1": {"Vzz_1e21_V_per_m2": null}, "Ho2": {"Vzz_1e21_V_per_m2": null}, "Ho3": {"Vzz_1e21_V_per_m2": null}, "Ho4": {"Vzz_1e21_V_per_m2": null}, "In1": {"Vzz_1e21_V_per_m2": 3.2, "asymmetry": 0.89, "Vzz_axis": "at right angles to c", "isotope": "115In", "quadrupole_coupling_size_MHz": 59.7, "highest_NQR_line_MHz": 9.27}, "In2": {"Vzz_1e21_V_per_m2": 15.9, "asymmetry": 0.17, "Vzz_axis": "towards a neighbouring In", "isotope": "115In", "quadrupole_coupling_size_MHz": 297, "highest_NQR_line_MHz": 49.4}, "Si1": {"Vzz_1e21_V_per_m2": -0.61, "asymmetry": 0.0}, "Si2": {"Vzz_1e21_V_per_m2": 1.91, "asymmetry": 0.0}, "Si3": {"Vzz_1e21_V_per_m2": 1.11, "asymmetry": 0.44}}}, "ground_state": {"method": "r²SCAN", "program": "our DFT code", "energy_above_hull_meV_per_atom": 0, "magnetic_order_without_4f_moments": "none"}, "notes_on_the_results": {"notes": ["In 10²¹ V/m², Vzz comes out as +4.55 (asymmetry 0.00) at Ho1, −19.3 (asymmetry 0.02) at Ho2, +5.39 (asymmetry 0.75) at Ho3 and +9.54 (asymmetry 0.08) at Ho4. That isn't given as a value, since the 4f electrons are frozen as a round shell, which leaves out their own gradient.", "By Löwdin's projections, In1's p orbital along the axis of Vzz holds 0.74 electrons, and the two across it 0.79 each on average; In2's p orbital along the axis of Vzz holds 0.66 electrons, and the two across it 0.94 each on average. These counts move charge from anions to cations, so they compare only between sites with like neighbours, and to about 0.03 electron. In our tests such counts followed large changes of a gradient, but not always those of about 10%.", "At Si1, Si2 and Si3, a coarser mesh of k-points may change the gradient by up to a quarter, or by 0.04 × 10²¹ V/m² where it is small.", "Where the asymmetry is near 1, Vzz's sign and axis say little."]}, "run_times": {"this_property": ["Our DFT code, r²SCAN single point with electric field gradients, 2 runs (42 atoms): 24 s (75 k-points) and 58 s (5×5×5 k-mesh) on 16 vCPUs (AMD EPYC).", "Our DFT code, r²SCAN single point (42 atoms, 5×5×5 k-mesh): 97 s on 16 vCPUs (Intel Xeon).", "Together these used 48 vCPU-minutes."]}}